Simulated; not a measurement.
{"material": "amorphous Zr₈₅Hf₁₅ oxide", "family": "optical oxide films and glasses", "design": {"base": "Zr", "second": "Hf", "second_percent": 15, "third": null, "third_percent": 0, "fourth": null, "fourth_percent": 0}, "nominal_atomic_percent": {"Hf": 5.0, "O": 66.67, "Zr": 28.33}, "method": "One cell of this glass, which learned potentials quenched from the melt and DFT then relaxed. One cell's values scatter about the glass's. Springs kept the hot anions from pairing. So fast a quench leaves more disorder than a real glass has, and the composition may really crystallise or unmix. VASP then calculated the cells in r²SCAN+rVV10 at one k-point, without spin. A cell counts as relaxed if no force is over 0.15 eV/Å. A learned potential proposes how the ions follow a strain or a field, and directions in which it slides are pinned. That can leave one cell's modulus a fifth too high. The moduli are Voigt's averages, an upper bound. Neighbours are counted within 1.32 times the cation's usual distance to its three nearest anions, and their means are over the cations. The mean bond length averages each kind of bond's median. The formation energy is from the elements' crystals and molecules, whose runs had their own cutoff and k-meshes, with no correction. The electrons' responses are plain r²SCAN's. The spectrum is of independent electrons on a finer mesh, with the empty bands raised by HSE06's shift. Tauc's line is fitted where α is 30,000 to 200,000 per cm, and no gap is given where it ends well below the cells' lowest transitions. The index is at 633 nm, from ε∞ in a finite field, with that spectrum's dispersion.", "check_against_measurements": {"summary": "Against measurements on dense films and bulk glasses of oxides and oxynitrides, this method's mean error, and its root-mean-square error in a change, were: density 1% low and 5% (45 cases); Young's modulus 18% low and 21% (29 cases); index 1% high and 3% (34 cases); dielectric constant κ 3% low and 37% (76 cases); Tauc gap 13% low and 23% (31 cases, and 1 with no value). Over amorphous materials of all sorts, they were 1% high and 2% for 50 bond lengths, and 1% high and 13% for 53 coordination numbers. No formation energy or thermal conductivity was compared.", "properties": {"density": {"bar": "met", "least_change_taken_as_resolved": "12%"}, "Young's modulus": {"bar": "missed, with an error in a change of 21% (23% among films), against a bar of 11% and 64% for predicting no change", "least_change_taken_as_resolved": "26%"}, "refractive index": {"bar": "missed, with an error in a change of 4.1% among films, against a bar of 3.5% and 19% for predicting no change", "least_change_taken_as_resolved": "7%"}, "dielectric constant κ": {"bar": "missed, with an error in a change of 37% (45% among films), against a bar of 15% and 90% for predicting no change", "least_change_taken_as_resolved": "57%"}, "Tauc gap": {"bar": "missed, with an error in a change of 23%, against a bar of 9% and 39% for predicting no change", "least_change_taken_as_resolved": "26%"}, "mean bond length": {"bar": "missed, with an error in a change of 2.7% among films, against a bar of 2% and 22% for predicting no change", "least_change_taken_as_resolved": "4%"}, "mean coordination number": {"bar": "missed, with an error in a change of 13% (15% among films), against a bar of 10% and 69% for predicting no change", "least_change_taken_as_resolved": "17%"}}}, "known_limit": "In the comparison with measurements, five of nine films with much La or Zr had a calculated κ of 1.6 to 1.8 times the measured one, though two of LaLuO₃ had a third too little. So a rise in κ that comes from adding either may not be real.", "atoms_in_the_cell": {"Hf": 5, "O": 66, "Zr": 28}, "density_g_per_cm3": 5.991, "youngs_modulus_gpa": 136.992, "mean_coordination": 6.455, "mean_bond_length_angstrom": 2.124, "formation_energy_ev_per_atom": -3.671, "bulk_modulus_gpa": 109.834, "shear_modulus_gpa": 53.011, "failures": [], "structure_from_the_learned_potential": {"cubic_cell_side_angstrom": 10.745, "positions_angstrom": {"Hf": [[7.874, 5.566, 6.314], [5.651, 8.716, 1.221], [8.204, 10.459, 0.498], [9.415, 4.975, 3.067], [10.111, 10.15, 5.769]], "O": [[9.901, 4.955, 6.658], [8.5, 9.25, 7.216], [7.356, 1.522, 10.386], [7.55, 9.165, 1.873], [8.924, 6.79, 2.353], [2.269, 5.944, 7.123], [0.419, 2.499, 1.186], [3.225, 0.72, 4.0], [3.044, 4.579, 10.704], [3.063, 8.624, 6.884], [3.351, 5.227, 2.506], [6.505, 9.743, 10.294], [5.43, 2.608, 5.209], [1.966, 0.08, 1.337], [2.59, 3.779, 4.91], [0.619, 8.311, 1.96], [5.343, 10.59, 5.728], [8.209, 4.537, 4.655], [10.545, 3.39, 3.904], [1.592, 1.138, 9.16], [9.435, 0.114, 9.556], [7.523, 9.885, 4.609], [9.344, 5.369, 10.676], [1.539, 6.711, 0.301], [4.804, 8.122, 5.215], [0.054, 6.947, 8.977], [2.878, 8.171, 9.503], [0.38, 9.633, 7.458], [8.483, 3.482, 1.974], [2.765, 2.683, 2.606], [6.119, 4.412, 10.286], [0.35, 5.289, 1.991], [6.074, 7.027, 0.077], [1.258, 9.587, 5.068], [6.343, 1.389, 8.056], [5.285, 10.29, 2.77], [9.9, 0.185, 1.532], [4.128, 9.953, 0.501], [10.59, 0.968, 4.412], [3.881, 3.136, 7.891], [4.666, 5.513, 4.9], [5.996, 7.463, 2.91], [7.861, 3.331, 7.097], [7.43, 7.29, 5.412], [0.874, 9.491, 10.087], [4.259, 6.028, 8.821], [2.315, 6.678, 4.713], [7.565, 1.056, 2.074], [10.607, 6.161, 4.447], [5.811, 7.744, 7.681], [9.738, 8.679, 4.437], [6.005, 5.136, 7.109], [9.614, 2.953, 9.193], [8.216, 6.179, 8.263], [9.085, 8.498, 10.62], [9.355, 1.101, 6.783], [5.728, 4.487, 2.16], [5.382, 2.149, 2.79], [8.141, 1.856, 4.397], [2.943, 8.737, 3.343], [2.297, 0.995, 6.383], [0.702, 3.019, 6.317], [3.953, 7.418, 1.355], [4.775, 1.844, 0.391], [3.953, 0.053, 8.459], [1.155, 4.3, 8.845]], "Zr": [[4.721, 5.477, 0.746], [6.631, 2.835, 1.176], [9.902, 4.908, 8.853], [9.821, 8.781, 8.767], [10.256, 6.957, 0.647], [2.033, 2.519, 7.839], [6.344, 0.813, 4.116], [4.076, 7.002, 3.512], [0.541, 0.752, 0.102], [9.38, 2.872, 5.699], [1.707, 1.913, 4.644], [6.339, 6.165, 9.057], [1.774, 4.064, 1.455], [5.675, 3.054, 7.079], [2.264, 6.061, 9.257], [1.147, 5.14, 5.618], [9.451, 1.779, 2.722], [4.175, 6.719, 6.685], [3.828, 0.778, 1.97], [8.399, 1.636, 8.524], [6.596, 9.025, 6.308], [7.912, 8.114, 3.519], [0.879, 7.975, 3.897], [3.403, 9.766, 5.173], [5.319, 0.532, 9.712], [2.284, 9.745, 8.392], [4.372, 3.786, 3.735], [2.311, 8.682, 0.74]]}}, "structure_relaxed_by_dft": {"cubic_cell_side_angstrom": 10.766, "positions_angstrom": {"Hf": [[7.881, 5.564, 6.324], [5.664, 8.733, 1.219], [8.222, 10.476, 0.502], [9.44, 4.975, 3.065], [10.143, 10.171, 5.784]], "O": [[9.919, 4.948, 6.674], [8.525, 9.272, 7.222], [7.372, 1.526, 10.408], [7.566, 9.182, 1.877], [8.936, 6.797, 2.364], [2.273, 5.977, 7.148], [0.452, 2.513, 1.171], [3.227, 0.716, 4.008], [3.067, 4.609, 10.73], [3.084, 8.654, 6.905], [3.367, 5.245, 2.511], [6.517, 9.768, 10.324], [5.429, 2.615, 5.227], [1.975, 0.084, 1.33], [2.582, 3.805, 4.909], [0.622, 8.322, 1.971], [5.356, 10.612, 5.739], [8.252, 4.546, 4.665], [10.555, 3.381, 3.897], [1.56, 1.134, 9.161], [9.448, 0.112, 9.573], [7.531, 9.897, 4.614], [9.383, 5.382, 10.704], [1.539, 6.722, 0.305], [4.816, 8.15, 5.213], [0.048, 6.965, 8.998], [2.882, 8.182, 9.527], [0.384, 9.648, 7.479], [8.501, 3.484, 1.982], [2.78, 2.692, 2.615], [6.13, 4.423, 10.309], [0.357, 5.301, 2.0], [6.081, 7.045, 0.069], [1.262, 9.603, 5.09], [6.355, 1.382, 8.074], [5.298, 10.307, 2.772], [9.915, 0.201, 1.529], [4.135, 9.963, 0.504], [10.612, 0.967, 4.42], [3.877, 3.137, 7.909], [4.683, 5.527, 4.905], [6.006, 7.471, 2.907], [7.866, 3.326, 7.097], [7.458, 7.294, 5.421], [0.874, 9.507, 10.115], [4.266, 6.053, 8.827], [2.333, 6.71, 4.75], [7.572, 1.054, 2.081], [10.642, 6.166, 4.455], [5.833, 7.75, 7.678], [9.761, 8.695, 4.455], [6.01, 5.136, 7.115], [9.628, 2.966, 9.203], [8.223, 6.169, 8.274], [9.114, 8.529, 10.652], [9.391, 1.103, 6.796], [5.743, 4.484, 2.173], [5.391, 2.15, 2.804], [8.156, 1.855, 4.411], [2.939, 8.761, 3.346], [2.296, 1.007, 6.383], [0.706, 3.027, 6.314], [3.961, 7.435, 1.36], [4.789, 1.836, 0.405], [3.933, 0.079, 8.507], [1.163, 4.309, 8.85]], "Zr": [[4.747, 5.495, 0.76], [6.643, 2.827, 1.192], [9.932, 4.925, 8.871], [9.845, 8.802, 8.789], [10.277, 6.981, 0.657], [2.025, 2.516, 7.851], [6.355, 0.817, 4.125], [4.081, 7.027, 3.515], [0.537, 0.757, 0.104], [9.408, 2.878, 5.711], [1.708, 1.933, 4.636], [6.338, 6.166, 9.071], [1.791, 4.088, 1.461], [5.674, 3.054, 7.103], [2.276, 6.08, 9.275], [1.149, 5.163, 5.652], [9.459, 1.776, 2.74], [4.176, 6.746, 6.677], [3.833, 0.77, 1.981], [8.418, 1.641, 8.535], [6.615, 9.044, 6.32], [7.924, 8.126, 3.528], [0.881, 7.991, 3.912], [3.408, 9.793, 5.18], [5.332, 0.537, 9.735], [2.285, 9.759, 8.414], [4.388, 3.796, 3.75], [2.313, 8.7, 0.747]]}}, "run_times": ["melt and quench on the learned potential PET-MAD-S 1.6 (with VASP's single points, to correct its pressure), 6 runs (99 atoms): 5,171 to 7,827 s each on 4 vCPUs (AMD EPYC).", "r²SCAN+rVV10 relaxation in VASP, 6 runs (99 atoms): 282 to 1,756 s each on 16 vCPUs (AMD EPYC).", "r²SCAN response to a field in VASP, 4 runs (99 atoms): 1,074 to 2,651 s each on 16 vCPUs (AMD EPYC, Intel Xeon).", "r²SCAN+rVV10 force constants in VASP, 4 runs (99 atoms): 625 to 764 s each on 16 vCPUs (AMD EPYC).", "r²SCAN+rVV10 elastic constants in VASP, 6 runs (99 atoms): 776 to 1,337 s each on 16 vCPUs (AMD EPYC, Intel Xeon).", "HSE06 levels in VASP, 4 runs (99 atoms): 292 to 373 s each on 16 vCPUs (AMD EPYC).", "r²SCAN optical spectrum in VASP, 4 runs (99 atoms): 613 to 1,039 s each on 16 vCPUs (AMD EPYC)."]}